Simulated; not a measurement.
{"formula": "C11H18O4", "space_group": "P2_1", "property": "band gap", "method": {"name": "HSE06, without phonons or spin–orbit coupling, but for the values that name the coupling", "program": "dft", "known_error": "In our tests on crystals of molecules or rare-gas atoms, HSE06's gap was 2 to 4.6 eV narrower than our G₀W₀'s and 3.8 narrower than one measured band gap, though 0.3 above one edge of absorption."}, "notes": ["Coordinates of k are in the reciprocal axes of the conventional cell."], "caution": "The crystal's structure or ground state is in some doubt; see the notes after the results.", "values": {"band_gap_eV": 6.16, "gap_type": "indirect", "valence_top_at": "Γ", "conduction_bottom_at": "zone-boundary point k = (0.5, 0, 0)", "least_direct_gap_eV": 6.2, "least_direct_gap_at": "Γ", "band_gap_with_spin_orbit_eV": 6.16}, "structure": {"cell": {"a": 6.287, "b": 9.233, "c": 9.171, "beta": 90.21}, "sites": [["C", "2a", 0.0373, 0, 0.3904], ["C", "2a", 0.047, 0.1122, 0.1413], ["C", "2a", 0.0846, 0.9761, 0.2324], ["C", "2a", 0.0746, 0.408, 0.5292], ["C", "2a", 0.0809, 0.0816, 0.979], ["C", "2a", 0.3136, 0.9183, 0.2064], ["C", "2a", 0.2985, 0.0145, 0.9482], ["C", "2a", 0.3371, 0.7869, 0.3019], ["C", "2a", 0.3437, 0.8833, 0.0449], ["C", "2a", 0.3203, 0.9772, 0.7874], ["C", "2a", 0.4532, 0.6994, 0.5295], ["H", "2a", 0.0248, 0.3931, 0.8092], ["H", "2a", 0.1009, 0.0984, 0.4388], ["H", "2a", 0.0722, 0.1851, 0.9204], ["H", "2a", 0.1202, 0.6445, 0.8439], ["H", "2a", 0.1081, 0.428, 0.4151], ["H", "2a", 0.1675, 0.5508, 0.143], ["H", "2a", 0.1402, 0.3137, 0.1443], ["H", "2a", 0.1389, 0.3097, 0.5769], ["H", "2a", 0.2095, 0.8914, 0.7564], ["H", "2a", 0.2376, 0.794, 0.0151], ["H", "2a", 0.2844, 0.0713, 0.719], ["H", "2a", 0.2951, 0.6897, 0.5767], ["H", "2a", 0.4283, 1.0001, 0.2421], ["H", "2a", 0.4154, 0.0983, 0.9765], ["H", "2a", 0.4309, 0.2328, 0.389], ["H", "2a", 0.4812, 0.941, 0.7621], ["H", "2a", 0.5064, 0.8461, 0.0249], ["H", "2a", 0.5034, 0.0963, 0.5196], ["O", "2a", 0.0905, 0.4919, 0.0718], ["O", "2a", 0.1859, 0.2231, 0.1901], ["O", "2a", 0.2525, 0.6703, 0.2784], ["O", "2a", 0.4506, 0.8132, 0.4213]], "relaxed_in": "r²SCAN+rVV10", "starting_structure": "a measured one from the Crystallography Open Database"}, "ground_state": {"method": "r²SCAN+rVV10", "program": "dft", "energy_above_hull_meV_per_atom": 156, "band_gap_eV": 4.91, "magnetic_order": "none"}, "notes_on_the_results": {"notes": ["Spin–orbit coupling doesn't change the gap in r²SCAN on this structure, and so is taken not to change HSE06's.", "The remaining notes are on the crystal's structure and ground state.", "Its volume ends 11% smaller and its cell's a ends 8% shorter than in the measured structure from which it began. The calculation leaves out thermal and zero-point expansion."]}, "run_times": {"this_property": ["HSE06 single point with band energies (66 atoms, 12 k-points, bands at 7 k-points): 43 s on 16 vCPUs (Intel Xeon).", "r²SCAN single point, 2 runs (66 atoms): 13 s (16 k-points) and 13 s (72 k-points) on 16 vCPUs.", "r²SCAN single point with band energies, 2 runs (66 atoms, 16 k-points): 32 s (bands at 56 k-points) and 34 s (bands at 36 k-points) on 16 vCPUs (Intel Xeon).", "r²SCAN+SOC single point with band energies (66 atoms, 16 k-points, with a search for the band edges over many further k-points): 83 s on 16 vCPUs (AMD EPYC).", "Together these used 58 vCPU-minutes.", "Of these, the runs added for a study of the band edges with spin–orbit coupling (methods run: r²SCAN, r²SCAN+SOC) used 47 vCPU-minutes.", "A calculation may also rest on runs that weren't added for it."]}}